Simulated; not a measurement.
{"formula": "TlMnSn2Cl8", "space_group": "P-1", "property": "magnetic ground state among collinear orders", "method": {"name": "r²SCAN+U+rVV10 (U = 1.7 eV on Mn)", "program": "dft", "known_error": "On oxides and halides with a U in our tests, it told rightly whether a magnet has a net moment or is an antiferromagnet in 158 of 184, missed measured ordered moments by 0.3 μB on average, and gave an order to 10 of 11 that really have none. Its competing phases and elements may have used any of our builds. Put on one zero, their energies agreed within 0.13 meV per atom in nine of ten, but about one magnetic run in fifty ended in another state."}, "notes": ["The moments are spins alone, and a site's is that within a sphere whose radius is about 0.4 of its atom's shortest bond.", "A label such as Cl1 counts that element's sites, in the structure's order.", "The values with spin–orbit coupling rest on a further run, with no atom moved and the spins started along c. All the others leave it out.", "In our tests on five chlorides and bromides, the gap in r²SCAN with a U was up to 1.5 eV too narrow."], "caution": "Some of these results are doubtful; see the notes after them.", "structure": {"cell": {"a": 6.442, "b": 6.36, "c": 8.292, "alpha": 85.69, "beta": 71.48, "gamma": 85.21}, "sites": [["Tl", "1a", 0, 0, 0], ["Mn", "1b", 0, 0, 0.5], ["Sn", "2i", 0.391, 0.4482, 0.265], ["Cl", "2i", 0.0852, 0.276, 0.6239], ["Cl", "2i", 0.2087, 0.7752, 0.6265], ["Cl", "2i", 0.2434, 0.5293, 0.0032], ["Cl", "2i", 0.3554, 0.0588, 0.2226]], "relaxed_in": "r²SCAN+U+rVV10 (U = 1.7 eV on Mn)", "starting_structure": "a calculated one from the Alexandria database"}, "values": {"magnetic_order": "ferromagnetic", "kind_of_order_is_decided_in_this_method": false, "net_moment_μB_per_formula_unit": 4.0, "magnetisation_T": 0.15, "site_moments_μB": {"Mn": 3.77, "Cl1": -0.04, "Cl2": -0.04, "Cl4": 0.04}, "with_spin_orbit": {"sizes_of_spin_moments_μB": {"Mn": 3.77}, "net_spin_moment_μB_per_formula_unit": 4.0}, "without_it_on_the_same_k_points": {"sizes_of_spin_moments_μB": {"Mn": 3.77}, "net_spin_moment_μB_per_formula_unit": 4.0}, "list_of_orders": [{"order": "spins opposed in none of the Mn–Mn pairs at 6.36 Å, none at 6.44 Å and all at 8.29 Å", "energy_meV_per_magnetic_atom": -0.2}, {"order": "parallel spins", "energy_meV_per_magnetic_atom": 0}, {"order": "spins opposed in none of the Mn–Mn pairs at 6.36 Å, all at 6.44 Å and none at 8.29 Å", "energy_meV_per_magnetic_atom": 1.0}, {"order": "spins opposed in none of the Mn–Mn pairs at 6.36 Å, all at 6.44 Å and all at 8.29 Å", "energy_meV_per_magnetic_atom": 1.1}, {"order": "spins opposed in all of the Mn–Mn pairs at 6.36 Å, all at 6.44 Å and none at 8.29 Å", "energy_meV_per_magnetic_atom": 1.9}]}, "ground_state": {"method": "r²SCAN+U+rVV10", "program": "dft", "energy_above_hull_meV_per_atom": 122}, "notes_on_the_results": {"notes": ["By their coarse meshes of k-points, the list's energies can be several meV off.", "The crystal's relaxation moved far from the starting structure.", "The magnetic order is undecided, since the lowest states are too close to rank with confidence. One of them has opposed spins and no net moment, and the values are for another.", "No state is clearly lower than this one, of those found from 12 collinear starts. The list's distances and energies, per Mn, are from rougher runs with fewer k-points, on the structure relaxed from parallel spins. With the full k-points, and relaxed only where that promised a gain, the best other state lies 0.2 meV per Mn lower. That is so slight that parallel spins are shown by convention. The gap depends on the order: in r²SCAN+U+rVV10 and on the same k-points, another state, with opposed spins and no net moment, has a gap that is 0.06 eV wider. In the rougher runs, an opposed order at +2.0 meV per Mn has a gap in r²SCAN+U+rVV10 that is 0.17 eV wider than parallel spins'. The list leaves out further states, from +2.0 up.", "The electrons with a U may settle in several states, and this is the lowest that a search found in this cell."]}}